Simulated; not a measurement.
{"formula": "Fe5(PO4)4", "space_group": "P-1", "property": "a calculation that gave no result", "of": {"calculation": "a slab", "settings": {"faces": 3, "most_electrons": 3000, "hybrid_electrons": 1650, "states": true, "thickness": 12, "hybrid": true}, "face": "(0 0 1)"}, "method": {"name": "a slab, for the crystal as relaxed in r²SCAN+U (U = 2.5 eV on Fe)", "program": "dft"}, "notes": ["The remaining notes are on the crystal's structure and ground state.", "In our tests on oxides, the gap in r²SCAN with a U missed measured ones by 0.5 eV on average, and was about as often too wide as too narrow.", "r²SCAN+U can choose the wrong magnetic order, or give one to a crystal that really has none."], "caution": "Some of these results are doubtful; see the notes after them.", "structure": {"cell": {"a": 5.126, "b": 7.943, "c": 8.26, "alpha": 111.87, "beta": 91.4, "gamma": 101.01}, "sites": [["Fe", "1a", 0, 0, 0], ["Fe", "2i", 0.1069, 0.2432, 0.7712], ["Fe", "2i", 0.3506, 0.5827, 0.3339], ["P", "2i", 0.1444, 0.2029, 0.4316], ["P", "2i", 0.3615, 0.6949, 0.9791], ["O", "2i", 0.0634, 0.0194, 0.2705], ["O", "2i", 0.0877, 0.751, 0.4564], ["O", "2i", 0.2147, 0.6626, 0.1329], ["O", "2i", 0.2349, 0.8208, 0.9198], ["O", "2i", 0.2759, 0.3556, 0.3752], ["O", "2i", 0.3328, 0.502, 0.8288], ["O", "2i", 0.3363, 0.2243, 0.9588], ["O", "2i", 0.34, 0.1806, 0.5675]], "relaxed_in": "r²SCAN+U (U = 2.5 eV on Fe)", "starting_structure": "a calculated one from the Materials Project"}, "ground_state": {"method": "r²SCAN+U", "program": "dft", "energy_above_hull_meV_per_atom": 20, "magnetic_order": "antiferromagnetic"}, "notes_on_the_results": {"notes": ["Those differ slightly, which adds to the error of any difference between the runs, and can by itself fail a check.", "The slab of (0 0 1) gave no values. A run needed more time or memory than it was given."]}, "run_times": {"this_calculation": ["The learned potential PET-OMat, first guess at the structure, which DFT may not use (50 atoms): 14 s on 4 vCPUs (Intel Xeon).", "The learned potential PET-OMat, screening and relaxations of candidate slabs, 8 runs: from 9 s (at most 96 atoms) to 27 min (at most 200 atoms, 13 faces) on 16 vCPUs, summing to 57 min.", "r²SCAN+U single point, with its SCF unconverged, 2 runs (150 atoms, 6 k-points, spin-polarised, cell with vacuum): 62 to 75 min each on 32 vCPUs (AMD EPYC).", "r²SCAN+U single point, out of memory (150 atoms, 6 k-points, spin-polarised, cell with vacuum): 10 s on 32 vCPUs (AMD EPYC).", "r²SCAN+U relaxation in a fixed cell, with its SCF unconverged, 2 runs (200 atoms, 2 k-points, spin-polarised, cell with vacuum): 34 to 54 min each on 32 vCPUs (AMD EPYC).", "r²SCAN+U relaxation in a fixed cell, with its SCF unconverged (100 atoms, 4 k-points, spin-polarised, cell with vacuum): 16 min on 16 vCPUs (AMD EPYC).", "r²SCAN+U relaxation in a fixed cell, out of memory (200 atoms, 2 k-points, spin-polarised, cell with vacuum): 16 s on 32 vCPUs (AMD EPYC).", "r²SCAN+U single point, 7 runs (spin-polarised): from 26 s (50 atoms, 24 k-points) to 13 min (150 atoms, 6 k-points, cell with vacuum) on 16 vCPUs (AMD EPYC), summing to 27 min.", "r²SCAN+U single point, unfinished (150 atoms, 42 k-points, spin-polarised, cell with vacuum): 43 min on 32 vCPUs (AMD EPYC).", "r²SCAN+U relaxation in a fixed cell (100 atoms, 4 k-points, spin-polarised, cell with vacuum, 7 steps): 2.1 h on 32 vCPUs (AMD EPYC).", "r²SCAN+U relaxation in a fixed cell, 3 runs (spin-polarised): from 74 s (50 atoms, 24 k-points, 7 steps) to 15 min (150 atoms, 9 k-points, cell with vacuum, 8 steps) on 16 vCPUs (AMD EPYC), summing to 21 min.", "r²SCAN+U single point with band energies, 2 runs (spin-polarised): 22 s (50 atoms, 18 k-points, bands at 1 k-point) and 10 min (150 atoms, 12 k-points, bands at 14 k-points, cell with vacuum) on 16 vCPUs (AMD EPYC).", "HSE06 single point with band energies (50 atoms, 18 k-points, bands at 4 k-points, spin-polarised): 2.9 min on 32 vCPUs (Intel Xeon).", "HSE06 single point, with its SCF unconverged, 2 runs (100 atoms, 4 k-points, spin-polarised, cell with vacuum): 28 to 36 min each on 32 vCPUs (AMD EPYC).", "Together these used 282 vCPU-hours."]}}